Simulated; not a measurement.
{"material": "amorphous SiO₂/largely crystalline HfO₂ with an oxide layer of 75% Be and 25% Ga", "family": "dipole layers between amorphous silica and largely crystalline hafnia", "design": {"dopant": "Ga", "codopant": "Be", "share": 75}, "added_cations_1e14_per_cm2": {"Be": 5.44, "Ga": 1.81}, "method": "Learned potentials made this structure. NEP89 quenched the two films, and PET-MAD relaxed them, and then, with every mass set to 25 u, melted the middle of the stack at 5000 K, held it at 3200 K for 4.5 ps, cooled it to 1400 K in 9 ps and then to 100 K, and relaxed it. r²SCAN at 500 eV (PAW, Γ point, dipole correction) then relaxed it for up to 12 steps, towards 0.12 eV/Å. Atoms tagged 0 stayed where the potentials put them, and those tagged 2 moved as one body. The undoped stacks' and crystalline oxides' values were calculated beforehand in the DFT code, with the same PAW files. A threshold shift is the vacuum step of a blank, which is the same stack with a layer of HfO₂, less this stack's.", "check_against_measurements": "This method missed its check: for six elements, differences between mean shifts were 0.32 V off, where 0.25 was allowed and predicting no change gives 0.44. That supports a large change's direction, and not its size. The other quantities are unchecked. No measured shift was compared for Be. No measured shift was compared for Ga.", "limits": "There is no silicon channel, gate metal or fixed charge, and the layer was put at the interface by hand. The potentials have no explicit long-range electrostatics. PET-MAD's energies favour large dipoles more than r²SCAN's do, so it probably exaggerates differences between layers. The slab's free faces can set its gap. The melt's height is fixed by an assumed volume for each oxide, which the added thickness mostly repeats.", "note": "This is one small glass. Its step scatters from glass to glass by 0.6 to 1.2 V, depending on the layer, so only the mean of many is a prediction. A state's shares are as the DFT code divides it among the atoms, and another division would give other shares.", "zero_of_the_shifts": "The blank only adds HfO₂ to HfO₂, which should shift nothing, yet its vacuum step lies 0.26 ± 0.05 V from that of the stack with no layer, for an unknown cause. So the zero of these shifts is unsure by about that much, and those from the blank were mostly more negative than the measured ones.", "threshold_shift_of_all_cells_V": {"mean": 0.144, "standard_error": 0.078, "cells": 127, "mean_from_the_stack_with_no_layer": 0.412}, "r2SCAN": {"vacuum_step_hafnia_less_silica_eV": -0.929, "slab_gap_eV": 4.371, "highest_filled_state_shares": {"Si": 0.0, "O": 0.96, "Hf": 0.04, "Be": 0.0, "Ga": 0.0}, "lowest_empty_state_shares": {"Si": 0.0, "O": 0.39, "Hf": 0.58, "Be": 0.01, "Ga": 0.01}, "threshold_shift_V": -0.912, "largest_force_left_eV_per_angstrom": 0.102, "dopants": {"Be": {"effective_coordination_number": 3.1, "oxygen_bond_angstrom": 1.57, "share_of_its_oxygens_on_Si": 0.71, "share_of_its_oxygens_on_Hf": 0.43}, "Ga": {"effective_coordination_number": 3.85, "oxygen_bond_angstrom": 1.854, "share_of_its_oxygens_on_Si": 0.0, "share_of_its_oxygens_on_Hf": 0.71}}, "Si_O_Si_bridges": 38, "oxygens_on_one_Si": 20, "O_O_bonds": 0}, "structure_from_the_learned_potentials": {"cell_angstrom": [10.5, 10.5, 28.0], "elements": "Si O O O O Si Si O O O Si O Si O O Si Si O Si Si O O O O O O O Si O O Si O O O O O O O Si O Si Si O O Si O Si O O O O Si O O O O Si O O O Si O O Si O O Si O O Si Si Si O O O O Hf O O Hf Hf O O O O O Hf O O O O O Hf O O O Hf O O O O O O Hf O O Hf Hf Hf O O O O O Hf O O Hf Hf Hf O O Hf O O Hf O O O O Hf Hf O O Hf O Hf O Hf Hf O Hf Hf O O O O O Be Be O O Be O Be O Be Ga Ga O Be", "tags": "11111010010010001101010101001101001111001001101010010010000111100101101111211121121112111212112221221111212212122111111222222121212211222212222211111111111111111", "positions_angstrom": [[5.082, 10.255, 15.651], [8.722, 8.301, 13.234], [3.313, 7.847, 11.556], [9.622, 0.262, 14.355], [7.218, 4.173, 13.004], [1.683, 9.349, 5.928], [9.28, 6.561, 9.624], [3.358, 4.165, 8.523], [4.925, 0.256, 5.685], [8.557, 7.545, 10.678], [9.61, 0.079, 6.112], [5.833, 0.377, 8.152], [4.086, 2.078, 11.442], [0.012, 7.313, 8.804], [5.95, 8.423, 5.356], [5.747, 9.278, 8.422], [8.414, 1.746, 9.931], [0.923, 4.664, 12.687], [7.364, 8.308, 6.2], [6.535, 0.404, 11.724], [2.105, 6.207, 7.771], [9.35, 2.515, 13.34], [8.967, 1.576, 5.934], [6.31, 9.198, 15.241], [4.511, 8.769, 7.476], [5.368, 8.67, 9.88], [7.072, 8.589, 7.783], [4.584, 9.181, 5.882], [9.97, 1.412, 10.15], [4.867, 1.064, 14.756], [1.116, 0.447, 8.233], [5.086, 0.834, 11.213], [8.209, 4.13, 6.624], [3.106, 8.949, 5.204], [9.984, 6.095, 14.71], [0.332, 7.129, 11.924], [7.539, 0.472, 10.427], [6.483, 9.491, 12.428], [8.014, 2.541, 6.856], [8.266, 6.064, 8.524], [8.699, 6.698, 15.444], [0.682, 6.831, 7.399], [0.907, 7.991, 6.321], [9.952, 9.561, 11.364], [9.523, 8.107, 11.85], [1.533, 2.036, 8.218], [0.331, 0.269, 10.854], [8.243, 2.182, 8.428], [1.783, 5.342, 10.382], [2.145, 10.183, 7.24], [6.48, 2.259, 6.448], [2.997, 8.069, 13.118], [10.131, 0.107, 7.669], [10.202, 5.732, 6.743], [7.079, 1.511, 12.798], [7.892, 6.78, 6.031], [8.597, 5.654, 6.975], [3.987, 2.076, 7.258], [8.492, 9.428, 5.792], [9.79, 5.282, 10.496], [0.59, 5.573, 11.426], [4.004, 6.375, 9.591], [8.123, 2.99, 10.917], [5.31, 1.259, 6.889], [0.48, 10.253, 5.234], [3.315, 2.124, 10.021], [3.064, 2.584, 8.456], [1.392, 10.343, 9.73], [5.692, 6.89, 11.814], [2.675, 5.5, 9.091], [4.635, 7.404, 10.669], [7.972, 2.844, 12.514], [3.647, 9.636, 16.066], [4.386, 7.968, 14.014], [1.934, 9.344, 20.982], [0.022, 5.686, 19.072], [8.869, 6.949, 18.759], [8.749, 8.332, 15.654], [8.932, 9.344, 20.98], [6.333, 7.859, 13.457], [1.87, 5.413, 18.348], [3.684, 9.018, 22.794], [5.866, 4.732, 17.16], [7.321, 6.282, 14.653], [6.873, 7.731, 18.228], [1.929, 1.372, 20.78], [1.134, 5.125, 14.595], [3.141, 3.11, 15.148], [3.72, 5.44, 19.147], [5.433, 4.093, 20.98], [4.495, 7.061, 17.004], [8.934, 4.096, 20.984], [5.469, 6.247, 18.491], [8.591, 0.593, 16.757], [3.682, 1.325, 22.734], [0.182, 6.578, 22.745], [3.684, 10.457, 21.264], [9.451, 2.856, 17.542], [7.183, 6.576, 22.74], [1.934, 4.096, 20.979], [1.46, 0.892, 16.664], [9.227, 8.714, 18.174], [1.85, 8.332, 17.535], [7.532, 9.33, 17.172], [0.186, 3.766, 22.794], [0.496, 3.296, 15.368], [5.433, 7.872, 22.37], [0.182, 10.459, 21.265], [5.407, 1.292, 18.645], [7.182, 3.766, 22.796], [0.191, 0.249, 19.111], [0.182, 9.02, 22.793], [8.931, 1.372, 20.784], [7.123, 2.527, 18.638], [3.017, 7.724, 16.018], [7.35, 5.381, 19.147], [4.463, 2.475, 17.437], [8.936, 1.237, 18.678], [7.768, 4.079, 17.58], [8.932, 7.872, 22.371], [8.934, 6.624, 20.786], [3.684, 6.576, 22.742], [5.432, 2.621, 22.37], [5.43, 1.371, 20.784], [0.182, 1.326, 22.737], [9.32, 2.122, 15.548], [7.181, 9.018, 22.795], [5.823, 0.103, 17.084], [5.431, 6.619, 20.787], [1.832, 3.562, 18.014], [8.933, 2.621, 22.37], [1.932, 7.873, 22.374], [1.999, 5.81, 16.384], [7.275, 0.025, 19.09], [0.183, 5.211, 21.271], [5.434, 9.343, 20.978], [3.684, 5.21, 21.269], [7.184, 1.325, 22.741], [1.912, 10.215, 18.145], [7.184, 5.208, 21.268], [1.932, 6.624, 20.789], [1.933, 2.621, 22.366], [7.184, 10.459, 21.267], [3.683, 3.767, 22.794], [2.291, 9.49, 13.306], [3.682, 0.142, 19.066], [7.842, 3.534, 15.553], [4.77, 3.428, 11.927], [10.096, 1.132, 13.201], [7.019, 4.613, 14.55], [2.194, 6.966, 14.079], [3.182, 1.6, 12.777], [3.751, 1.933, 14.225], [5.435, 4.317, 14.522], [5.605, 4.015, 13.004], [0.832, 0.923, 12.263], [2.2, 0.392, 12.839], [1.918, 2.618, 16.5], [4.761, 3.629, 16.068], [8.686, 5.968, 16.921], [9.112, 9.289, 14.419]]}, "structure_after_r2SCAN": {"cell_angstrom": [10.5, 10.5, 28.0], "elements": "Si O O O O Si Si O O O Si O Si O O Si Si O Si Si O O O O O O O Si O O Si O O O O O O O Si O Si Si O O Si O Si O O O O Si O O O O Si O O O Si O O Si O O Si O O Si Si Si O O O O Hf O O Hf Hf O O O O O Hf O O O O O Hf O O O Hf O O O O O O Hf O O Hf Hf Hf O O O O O Hf O O Hf Hf Hf O O Hf O O Hf O O O O Hf Hf O O Hf O Hf O Hf Hf O Hf Hf O O O O O Be Be O O Be O Be O Be Ga Ga O Be", "tags": "11111010010010001101010101001101001111001001101010010010000111100101101111211121121112111212112221221111212212122111111222222121212211222212222211111111111111111", "positions_angstrom": [[5.093, 10.499, 15.635], [8.73, 8.423, 13.217], [3.322, 7.893, 11.553], [9.644, 0.406, 14.36], [7.248, 4.309, 12.987], [1.683, 9.349, 5.928], [9.267, 6.593, 9.629], [3.358, 4.165, 8.523], [4.925, 0.256, 5.685], [8.558, 7.626, 10.65], [9.61, 0.079, 6.112], [5.833, 0.377, 8.152], [4.097, 2.219, 11.455], [0.012, 7.313, 8.804], [5.95, 8.423, 5.356], [5.747, 9.278, 8.422], [8.421, 1.818, 9.945], [0.964, 4.812, 12.73], [7.364, 8.308, 6.2], [6.54, 0.523, 11.754], [2.105, 6.207, 7.771], [9.365, 2.662, 13.337], [8.967, 1.576, 5.934], [6.313, 9.43, 15.215], [4.511, 8.769, 7.476], [5.366, 8.683, 9.88], [7.072, 8.589, 7.783], [4.584, 9.181, 5.882], [9.979, 1.492, 10.152], [4.869, 1.329, 14.768], [1.116, 0.447, 8.233], [5.084, 0.958, 11.269], [8.209, 4.13, 6.624], [3.106, 8.949, 5.204], [10.014, 6.261, 14.741], [0.332, 7.235, 11.892], [7.534, 0.562, 10.454], [6.471, 9.595, 12.42], [8.014, 2.541, 6.856], [8.266, 6.064, 8.524], [8.721, 6.88, 15.447], [0.682, 6.831, 7.399], [0.907, 7.991, 6.321], [9.942, 9.66, 11.356], [9.515, 8.202, 11.825], [1.533, 2.036, 8.218], [0.342, 0.356, 10.862], [8.243, 2.182, 8.428], [1.754, 5.377, 10.366], [2.145, 10.183, 7.24], [6.48, 2.259, 6.448], [3.028, 8.2, 13.103], [10.131, 0.107, 7.669], [10.202, 5.732, 6.743], [7.103, 1.634, 12.812], [7.892, 6.78, 6.031], [8.597, 5.654, 6.975], [3.987, 2.076, 7.258], [8.492, 9.428, 5.792], [9.769, 5.345, 10.551], [0.595, 5.664, 11.44], [4.007, 6.374, 9.618], [8.123, 3.08, 10.903], [5.31, 1.259, 6.889], [0.48, 10.253, 5.234], [3.315, 2.172, 10.035], [3.064, 2.584, 8.456], [1.393, 10.383, 9.743], [5.699, 6.957, 11.851], [2.675, 5.5, 9.091], [4.641, 7.424, 10.682], [7.988, 2.97, 12.505], [3.663, 9.858, 16.013], [4.403, 8.093, 14.012], [1.926, 9.665, 20.996], [0.017, 5.98, 19.09], [8.863, 7.217, 18.77], [8.742, 8.517, 15.634], [8.925, 9.665, 20.994], [6.338, 7.989, 13.48], [1.872, 5.745, 18.371], [3.677, 9.339, 22.808], [5.874, 4.981, 17.144], [7.352, 6.435, 14.656], [6.869, 7.999, 18.232], [1.922, 1.693, 20.794], [1.179, 5.306, 14.633], [3.131, 3.372, 15.153], [3.721, 5.761, 19.161], [5.426, 4.414, 20.994], [4.519, 7.282, 16.956], [8.926, 4.417, 20.998], [5.473, 6.508, 18.474], [8.6, 0.832, 16.77], [3.675, 1.646, 22.749], [0.175, 6.898, 22.759], [3.677, 10.778, 21.278], [9.448, 3.1, 17.554], [7.176, 6.897, 22.754], [1.927, 4.417, 20.993], [1.526, 1.127, 16.76], [9.232, 8.968, 18.145], [1.922, 8.537, 17.605], [7.536, 9.572, 17.151], [0.178, 4.087, 22.808], [0.52, 3.473, 15.405], [5.425, 8.193, 22.384], [0.175, 10.78, 21.279], [5.406, 1.54, 18.642], [7.174, 4.088, 22.81], [0.172, 0.506, 19.141], [0.175, 9.341, 22.808], [8.923, 1.694, 20.798], [7.112, 2.78, 18.637], [3.025, 7.96, 16.011], [7.346, 5.641, 19.149], [4.46, 2.719, 17.423], [8.924, 1.494, 18.697], [7.768, 4.323, 17.588], [8.925, 8.194, 22.385], [8.927, 6.945, 20.8], [3.677, 6.897, 22.756], [5.425, 2.942, 22.384], [5.423, 1.692, 20.798], [0.175, 1.647, 22.751], [9.331, 2.333, 15.564], [7.174, 9.338, 22.809], [5.821, 0.342, 17.077], [5.423, 6.94, 20.801], [1.836, 3.893, 18.024], [8.926, 2.942, 22.384], [1.925, 8.194, 22.388], [2.002, 6.07, 16.394], [7.265, 0.293, 19.099], [0.176, 5.532, 21.285], [5.427, 9.664, 20.992], [3.677, 5.531, 21.283], [7.176, 1.646, 22.755], [1.905, 10.425, 18.232], [7.176, 5.529, 21.282], [1.924, 6.945, 20.803], [1.926, 2.942, 22.38], [7.177, 10.78, 21.281], [3.676, 4.088, 22.808], [2.387, 9.654, 13.237], [3.683, 0.41, 19.085], [7.848, 3.74, 15.559], [4.798, 3.576, 11.898], [10.121, 1.282, 13.224], [7.046, 4.774, 14.534], [2.184, 7.153, 14.076], [3.172, 1.802, 12.796], [3.742, 2.189, 14.236], [5.456, 4.512, 14.485], [5.628, 4.213, 12.963], [0.838, 1.03, 12.263], [2.223, 0.564, 12.833], [1.961, 2.857, 16.573], [4.772, 3.882, 16.057], [8.689, 6.202, 16.942], [9.123, 9.441, 14.388]]}, "run_times": ["melt and quench of 2 cells with the learned potential PET-MAD, 64 runs (161 atoms): 1,880 to 5,848 s each on 4 vCPUs (AMD EPYC, Intel Xeon).", "r²SCAN relaxation, 127 runs (161 atoms): 128 to 845 s each on 16 vCPUs (AMD EPYC, Intel Xeon).", "HSE06 single point, 4 runs (161 atoms): 317 to 617 s each on 16 vCPUs (AMD EPYC)."]}